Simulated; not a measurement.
{"kind": "a ferroelectric domain wall's energy and its barrier to moving", "material": "HfO₂", "phase": "the polar orthorhombic phase (Pca2₁), with its long axis a, its polar and spacer layers of oxygen stacked along b, and its polar axis c. Its non-polar parent is taken as the cubic fluorite", "condition": "a bulk crystal strained across its polar axis, by 0% along a and +1.5% along b, with c relaxed, as in a film", "wall": "180° wall on (010), with the tetragonal pattern reversed and the polar layers in register, which is locally Pbca", "domains": "B is A under the operation (a,b,−c) about a cation's site of the cubic fluorite. The tetragonal pattern is the oxygen columns' alternating shift along a.", "route": "As the wall moves, each oxygen stays within its own tetrahedron of cations. A layer at the wall can shear into the monoclinic phase, which may be lower, and isn't counted as a form of this wall.", "method": "Plane-wave PAW DFT at 0 K, with no applied field and no zero-point energy, in our DFT code, whose builds are named with the runs below. The main method is r²SCAN+rVV10, on whose forces the structures were relaxed. The periodic cell has 132 sites and two walls, and is 56 Å long. Its first two vectors are the single domain's, and its third was free, under that domain's own stress, so that the energies are enthalpies. The two domains were joined at a plane and relaxed, from 1 start. The learned potential PET-MAD then relaxed 15 shaken or shifted copies of one wall, and found no other low form that passed our tests, which bar a sheared one. The step is a climbing elastic band of 9 images, on which one wall moves by 5.09 Å to its next like place, everywhere at once. PET-MAD relaxed 4 starting paths, and DFT 2 of them, with steps that the potential proposed. The barrier counts from the wall's own form, and a band can pass a monoclinic layer that lies lower than its images show. For those starts and steps, a rough term for long-range electric fields was added to the potential. All that was done again in r²SCAN and PBEsol, each from its own relaxed crystal. The values in LDA and HSE06 are single points on the main method's structures, stretched to each one's own lattice, which tend to agree better than separate relaxations would. Our DFT code's energies are on a 4×4×1 k-mesh through Γ, where the relaxations had it shifted, at a cutoff of 540 eV (510 in HSE06). Its search for lower electronic states was on for each of those points, which were closed shells, without spin. A real wall moves far more easily, by small nuclei and with the help of heat.", "numerical_checks": "In a few early wurtzites and PbTiO₃, VASP's wall energies and barriers on the same structures lay within 3% of these. In 19 walls a search three times as wide changed no energy by over 0.1%, and lowered no barrier by over 3.4 mJ/m² (7%). In short cells of 17 wurtzites and PbTiO₃ the RPA's wall energies lay 3 to 14% over r²SCAN's, and its barriers within 9%. In AgI, CuI and CuBr its energies were 25 to 290% higher, and its barriers up to 41%. In nine fluorites its energies lay within 3%, but for the Pbca wall's, which were about 10 mJ/m² (35 to 71%) lower, and its barriers were up to 54% higher. In longer cells GaN's values moved by under 1%, and the energy and barrier of PbTiO₃'s 90° wall by 1.5 and 11%.", "series": ["The 180° wall on (010), with the tetragonal pattern reversed and the polar layers in register, which is locally Pbca, moving so that each oxygen stays within its own tetrahedron of cations, in bulk HfO₂ that is strained across its polar axis, changing the strain along b"], "lab_check": "No measured wall energy, barrier or binding energy was found for HfO₂ or ZrO₂, so these values are unchecked. Of the first twelve 180° walls calculated in Hf₀.₅Zr₀.₅O₂, the main method's lowest is the one that is locally Pbca, which is the one that has been imaged (PMC8814215). That is a weak test, since earlier calculations agree. A preprint's line scans find more La at two of HfO₂'s walls than in the domains (arXiv:2603.15041), and our mark, set beforehand, was that La paired with a vacancy binds by over 0.05 eV at more than half of the walls. It does so at four of the six that were calculated, one of them by only 0.07 eV, and the other two give no binding, since the vacancy hops. That too is weak, as it tests only a sign, and our rule for telling a hop was settled after those runs.", "wall_energy_mJ_per_m2": {"r²SCAN+rVV10": -23.4, "r²SCAN": -12.5, "PBEsol": -17.4, "LDA": -24.8, "HSE06": -6.8}, "barrier_to_one_step_mJ_per_m2": {"r²SCAN+rVV10": 612.5, "r²SCAN": 592.9, "PBEsol": 548.0, "LDA": 581.6, "HSE06": 554.5}, "agreement": "The methods agree on the sign of the wall's energy, and span 73% of the largest value. The methods agree on the sign of the barrier, and span 11% of the largest value.", "frame": "The wall lies in the xy plane, with the domain A above it and B below, and a step moves it upwards, so that B grows. From the non-polar parent, A's cations are shifted against its anions towards +x, and B's towards −x, and at a 90° wall both towards +z as well. A row is a line of atoms along x.", "in_r²SCAN+rVV10": {"single_domain": {"lattice_Å": {"a": 5.231, "b": 5.093, "c": 5.019}, "tensile_stress_GPa": {"a": 1.7, "b": 5.7, "c": 0.0}, "change_of_polarisation_as_the_wall_passes_by_Berry_phases_µC_per_cm2": 103.8}, "expansion_across_the_wall_pm": -3, "offset_of_A's_cation_lattice_from_B's_along_x_and_y_pm": [-8, 0], "rows_across_the_wall": {"columns": "element, height above the wall (Å), shift along x (Å) from the middle of its four cations in the cubic parent", "rows": ["O -7.6 0.562", "O -7.6 0.563", "O -5.1 0.003", "O -5.1 0.002", "O -2.5 0.587", "O -2.5 0.597", "O 0.0 0.014", "O 0.0 -0.014", "O 2.5 -0.597", "O 2.5 -0.587", "O 5.1 -0.002", "O 5.1 -0.003", "O 7.6 -0.563", "O 7.6 -0.562"]}, "bonds_and_charges": {"about": "An ion's neighbours are the counter-ions within 1.27 times the mean of its three shortest bonds.", "in_a_domain": {"O": {"least_and_most_Bader_charge": [-1.37, -1.36]}, "Hf": {"ions_by_number_of_neighbours": {"7": 4}, "shortest_mean_longest_bond_Å": [2.041, 2.15, 2.24], "least_and_most_Bader_charge": [2.74, 2.74]}}, "within_2.9_Å_of_the_wall": {"O": {"least_and_most_Bader_charge": [-1.37, -1.36]}, "Hf": {"ions_by_number_of_neighbours": {"7": 4}, "shortest_mean_longest_bond_Å": [2.043, 2.148, 2.217], "least_and_most_Bader_charge": [2.74, 2.74]}}, "the_same_at_the_top_of_the_step": {"Hf": {"ions_by_number_of_neighbours": {"7": 4, "8": 2}, "shortest_mean_longest_bond_Å": [2.041, 2.177, 2.44], "least_and_most_Bader_charge": [2.73, 2.76]}, "O": {"least_and_most_Bader_charge": [-1.38, -1.35]}}}, "step": {"wall's_area_in_the_cell_Å2": 26.3, "images'_energies_meV": [0, 149, 679, 1004, 623, 47, 606, 1003, 673, 134, 0], "share_of_the_step's_dipole_by_formal_charges": [0.0, 0.07, 0.19, 0.34, 0.48, 0.5, 0.52, 0.66, 0.81, 0.94, 1.0], "furthest_move": "O, by 1.75 Å", "order": "The cell's 2 moving rows go one after another.", "field_that_would_tilt_every_image_below_the_start_to_first_order_MV_per_cm": 42.0}}, "in_r²SCAN": {"lattice_Å": {"a": 5.246, "b": 5.105, "c": 5.034}, "tensile_stress_GPa": {"a": 1.6, "b": 5.6, "c": 0.0}, "change_of_polarisation_as_the_wall_passes_by_Berry_phases_µC_per_cm2": 99.7}, "in_PBEsol": {"lattice_Å": {"a": 5.228, "b": 5.093, "c": 5.017}, "tensile_stress_GPa": {"a": 1.6, "b": 5.4, "c": 0.0}, "change_of_polarisation_as_the_wall_passes_by_Berry_phases_µC_per_cm2": 104.4}, "band_edges": {"about": "On the k-mesh, with the potentials lined up in the middles of the domains.", "r²SCAN+rVV10": {"gap_of_a_single_domain_eV": 4.964, "gap_of_the_cell_with_walls_eV": 4.86, "shifts_of_its_valence_and_conduction_edges_eV": [-0.01, -0.11]}, "HSE06": {"gap_of_a_single_domain_eV": 6.095, "gap_of_the_cell_with_walls_eV": 5.991, "shifts_of_its_valence_and_conduction_edges_eV": [-0.01, -0.11]}}, "structure_in_r²SCAN+rVV10": {"about": "The atoms within 5.5 Å of the plane where the domains were joined, in Å.", "cell": [[5.019, 0.0, 0.0], [0.0, 5.231, 0.0], [0.0, 0.001, 55.969]], "atoms": ["O 1.300 1.391 -4.885", "O 3.809 1.224 -4.885", "O 1.299 4.008 -5.281", "O 3.809 3.838 -5.281", "Hf 0.045 2.785 -3.896", "Hf 2.554 -0.170 -3.896", "O 1.875 0.673 -2.155", "O 4.384 1.942 -2.155", "O 1.884 3.290 -2.920", "O 4.394 4.557 -2.920", "Hf 0.021 0.176 -1.178", "Hf 2.530 2.440 -1.178", "O 1.271 1.363 0.215", "O 3.780 1.253 0.215", "O 1.244 3.868 -0.218", "O 3.753 3.978 -0.218", "Hf -0.016 2.791 1.175", "Hf 2.494 -0.176 1.175", "O 0.630 1.941 2.917", "O 3.139 0.674 2.917", "O 0.640 4.558 2.152", "O 3.149 3.288 2.152", "Hf -0.039 0.169 3.893", "Hf 2.470 2.446 3.893", "O 1.215 1.223 5.278", "O 3.725 1.393 5.278", "O 1.214 3.840 4.882", "O 3.724 4.006 4.882"]}, "run_times": ["r²SCAN+rVV10 relaxation of the unit cell in our DFT code, with starts or steps proposed by the learned potential PET-MAD, and its Berry phases, 2 runs (12 atoms): 73 to 248 s each on 8 vCPUs (AMD EPYC, Intel Xeon).", "r²SCAN+rVV10 relaxations and elastic bands of a clean wall in our DFT code, with starts or steps proposed by the learned potential PET-MAD and a rough term for long-range fields, 2 runs (132 atoms): 8,847 to 13,881 s each on 16 vCPUs (AMD EPYC).", "r²SCAN+rVV10 single points in our DFT code, with a search for lower electronic states (132 atoms): 1,795 s on 16 vCPUs (Intel Xeon).", "LDA relaxation of the unit cell in our DFT code, with starts or steps proposed by the learned potential PET-MAD, and its Berry phases, 2 runs (12 atoms): 55 to 359 s each on 8 vCPUs (AMD EPYC, Intel Xeon).", "LDA single points in our DFT code, with a search for lower electronic states (132 atoms): 651 s on 16 vCPUs (Intel Xeon).", "HSE06 relaxation of the unit cell in our DFT code, with starts or steps proposed by the learned potential PET-MAD, 2 runs (12 atoms): 63 to 114 s each on 8 vCPUs (AMD EPYC, Intel Xeon).", "HSE06 single points in our DFT code, with a search for lower electronic states (132 atoms): 166 s on one H100.", "r²SCAN relaxation of the unit cell in our DFT code, with starts or steps proposed by the learned potential PET-MAD, and its Berry phases, 2 runs (12 atoms): 61 to 63 s each on 8 vCPUs (AMD EPYC).", "r²SCAN relaxations and elastic bands of a clean wall in our DFT code, with starts or steps proposed by the learned potential PET-MAD and a rough term for long-range fields (132 atoms): 8,025 s on 16 vCPUs (AMD EPYC).", "r²SCAN single points in our DFT code, with a search for lower electronic states (132 atoms): 815 s on 16 vCPUs (AMD EPYC).", "PBEsol relaxation of the unit cell in our DFT code, with starts or steps proposed by the learned potential PET-MAD, and its Berry phases, 2 runs (12 atoms): 63 to 92 s each on 8 vCPUs (AMD EPYC).", "PBEsol relaxations and elastic bands of a clean wall in our DFT code, with starts or steps proposed by the learned potential PET-MAD and a rough term for long-range fields, 2 runs (132 atoms): 9,915 to 11,068 s each on 16 vCPUs (AMD EPYC, Intel Xeon).", "PBEsol single points in our DFT code, with a search for lower electronic states (132 atoms): 445 s on 16 vCPUs (Intel Xeon)."]}